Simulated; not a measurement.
{"formula": "Bi2CrO6", "space_group": "P4_2/mnm", "property": "magnetic ground state among collinear orders", "method": {"name": "r²SCAN", "program": "dft", "known_error": "On oxides and halides that come out as metals without a U in our tests, it told rightly whether a magnet has a net moment or is an antiferromagnet in 25 of 44, and gave moments to 32 of 38 that have no magnetic order. Its competing phases and elements may have used any of our builds. Put on one zero, their energies agreed within 0.13 meV per atom in nine of ten, but about one magnetic run in fifty ended in another state."}, "notes": ["The moments are spins alone, and a site's is that within a sphere whose radius is about 0.4 of its atom's shortest bond.", "A label such as O1 counts that element's sites, in the structure's order.", "The values with spin–orbit coupling rest on a further run, with no atom moved and the spins started along c. All the others leave it out.", "Plain r²SCAN's moments in the antiferromagnetic metals that we tested were about right where the measured ones are large, but 1 to 2 μB too high where those are about 2 μB or less. Plain r²SCAN also gives moments, small or large, to many metals that have no magnetic order.", "Without a U, r²SCAN can turn an insulating oxide or halide with moments into a metal."], "caution": "Some of these results are doubtful; see the notes after them.", "structure": {"cell": {"a": 4.853, "c": 9.856}, "sites": [["Bi", "4e", 0, 0, 0.3338], ["Cr", "2a", 0, 0, 0], ["O", "4f", 0.2912, 0.2912, 0], ["O", "8j", 0.316, 0.316, 0.3466]], "relaxed_in": "r²SCAN", "starting_structure": "a calculated one from the Open Quantum Materials Database"}, "values": {"magnetic_order": "antiferromagnetic", "kind_of_order_is_decided_in_this_method": true, "net_moment_μB_per_formula_unit": 0.0, "site_moments_μB": {"Cr": [2.23, -2.23], "O1": [0.03, -0.03], "O2": [0.03, -0.03]}, "with_spin_orbit": {"sizes_of_spin_moments_μB": {"Cr": 2.23}}, "without_it_on_the_same_k_points": {"sizes_of_spin_moments_μB": {"Cr": 2.23}}, "list_of_orders": [{"order": "the ground state's order (spins opposed in half of the Cr–Cr pairs at 4.85 Å and half at 6.01 Å)", "energy_meV_per_magnetic_atom": -29}, {"order": "spins opposed in none of the Cr–Cr pairs at 4.85 Å and all at 6.01 Å", "energy_meV_per_magnetic_atom": -27}, {"order": "spins opposed in all of the Cr–Cr pairs at 4.85 Å and half at 6.01 Å", "energy_meV_per_magnetic_atom": -14.4}, {"order": "spins opposed in none of the Cr–Cr pairs at 4.85 Å and half at 6.01 Å", "energy_meV_per_magnetic_atom": -8.1}, {"order": "parallel spins", "energy_meV_per_magnetic_atom": 0}]}, "ground_state": {"method": "r²SCAN", "program": "dft", "energy_above_hull_meV_per_atom": 242}, "notes_on_the_results": {"notes": ["By their coarse meshes of k-points, the list's energies can be several meV off.", "Another structure of this formula, one built by analogy with a form of Bi₂WO₆, in space group Aea2, lies 218 meV per atom below the crystal.", "Spins are opposed in half of the Cr–Cr pairs at 4.85 Å and in half at 6.01 Å. The spins form (100) layers 2.4 Å apart, two up and two down.", "This is the lowest state found from six collinear starts. The list's distances and energies, per Cr, are from rougher runs with fewer k-points, on the structure relaxed from parallel spins. With the two compared states relaxed and with the full k-points, this state lies 32 meV per Cr below parallel spins. The list leaves out the state without moments, which lies at +1282.", "By our own fit to the orders' energies, the couplings compete. So a non-collinear order, which this search leaves out, may be lower."]}}